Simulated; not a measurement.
{"formula": "Hf4C2Sb", "space_group": "Cmcm", "property": "electric field gradients and quadrupole couplings", "method": {"name": "r²SCAN", "program": "dft", "known_error": "In our tests on 74 crystals, 83 quadrupole couplings of various elements lay typically 10% from the measured ones, and within 25% four times in five, though small ones can be far off."}, "notes": ["The gradients are for atoms at rest. Vzz is the tensor's principal value of largest size. A coupling is the size of eQVzz/h, for the isotope's tabulated quadrupole moment Q (Stone, IAEA, INDC(NDS)-0833, 2021). A site's number counts its element's sites in the structure's order.", "Spin–orbit coupling is left out, which can move the gradients at and beside Hf and Sb. In our tests it moved some heavy elements' by next to nothing, and Bi's in Bi₂Se₃ by over half."], "caution": "Some of these results are doubtful; see the notes after them.", "values": {"sites": {"Hf1": {"Vzz_1e21_V_per_m2": 40.3, "asymmetry": 0.1, "isotope": "177Hf", "quadrupole_coupling_size_MHz": 3288, "highest_NQR_line_MHz": 704}, "Hf2": {"Vzz_1e21_V_per_m2": 29.9, "asymmetry": 0.92, "isotope": "177Hf", "quadrupole_coupling_size_MHz": 2437, "highest_NQR_line_MHz": 475}, "Hf3": {"Vzz_1e21_V_per_m2": -17.0, "asymmetry": 0.88, "isotope": "177Hf", "quadrupole_coupling_size_MHz": 1386, "highest_NQR_line_MHz": 272}, "C": {"Vzz_1e21_V_per_m2": -0.64, "asymmetry": 0.0}, "Sb": {"Vzz_1e21_V_per_m2": -11.7, "asymmetry": 0.47, "Vzz_axis": "along a", "isotope": "121Sb", "quadrupole_coupling_size_MHz": 153, "highest_NQR_line_MHz": 44.1}}}, "structure": {"cell": {"a": 3.486, "b": 11.24, "c": 11.826}, "sites": [["Hf", "4a", 0, 0, 0], ["Hf", "4c", 0, 0.4129, 0.25], ["Hf", "8f", 0, 0.2591, 0.6025], ["C", "8f", 0, 0.3654, 0.0615], ["Sb", "4c", 0, 0.1077, 0.25]], "relaxed_in": "r²SCAN", "starting_structure": "a calculated one from the Alexandria database"}, "ground_state": {"method": "r²SCAN", "program": "dft", "energy_above_hull_meV_per_atom": 76, "magnetic_order": "none"}, "notes_on_the_results": {"notes": ["By Löwdin's projections, Sb's p orbital along the axis of Vzz holds 1.25 electrons, and the two across it 1.22 each on average. These counts move charge from anions to cations, so they compare only between sites with like neighbours, and to about 0.03 electron. In our tests an imbalance of under 0.2 electron followed the gradient poorly.", "At Hf1, Hf2, Hf3 and C, a coarser mesh of k-points may change the gradient by up to a quarter, or by 0.04 × 10²¹ V/m² where it is small.", "Where the asymmetry is near 1, Vzz's sign and axis say little."]}, "run_times": {"this_property": ["r²SCAN single point with electric field gradients, 2 runs (14 atoms): 24 s (450 k-points) and 40 s (900 k-points) on 16 vCPUs (Intel Xeon).", "r²SCAN single point (14 atoms, 450 k-points): 23 s on 16 vCPUs (AMD EPYC).", "Together these used 23 vCPU-minutes."]}}